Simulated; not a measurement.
{"formula": "HoTaO4", "space_group": "C2/c", "property": "point defect", "of": {"defect": "interstitial H"}, "method": {"name": "r²SCAN supercell at one k-point, searched from several starting structures in PBEsol, corrected for its size, and set against HSE06's band edges", "program": "VASP 6.6.1, with our DFT code for the band edges and the permittivity, and pydefect 0.10.1 for the correction", "known_error": "Hydrogen's levels were 0.07 eV from measured ones on average in eight semiconductors, though in wide gaps it came out deep where a shallow state is also seen; formation energies were 0.5 eV off for Schottky and Frenkel pairs, nearly all in halides, and a like calculation of neutral oxygen vacancies was 0.8 eV off."}, "notes": ["Charges from +1 to −1 were calculated, in a supercell of 60 atoms whose images lie 9.8 Å apart. There, at one mean-value k-point, away from Γ, VASP relaxed twelve defect structures with PBEsol, and then, with r²SCAN, the best at each charge that the defect held. A relaxation stops, often at its first step in the second functional, once it is predicted to gain under 4 meV more in the first or 8 meV in the second, and that gain is counted. One that runs out of steps may have up to 50 meV left. The size correction (after Kumagai and Oba) uses a static permittivity of 13 to 29 by axis.", "Only its likeliest places were calculated, so a lower one may have been missed. Only the nearest neighbours are listed, so longer bonds may be left out. In such a compound of Ta, HSE06's gap may be too wide as well as too narrow, and the levels' depths err with it. The edges' error also passes into the formation energies of charged states, and of those with a shallow or localised carrier.", "The remaining notes are on the crystal's structure and ground state.", "Ho is calculated as trivalent, with its 4f electrons held in the core, so their moment and levels are left out. Its PAW file is pslibrary's, regenerated with an added f projector that was set by agreement with VASP.", "The gap in r²SCAN is usually too narrow, but the 4f levels that are left out, above all Pr's and Tb's, can really lie inside a wide gap, and make the real one narrower still.", "The ground state's values with spin–orbit coupling are our DFT code's without it, plus the changes that VASP finds in r²SCAN, since our DFT code can't add it with our PAW files that hold 4f electrons in the core."], "caution": "Some of these results are doubtful; see the notes after them.", "structure": {"cell": {"a": 6.963, "b": 10.901, "c": 5.048, "beta": 130.83}, "sites": [["Ho", "4e", 0, 0.1312, 0.25], ["Ta", "4e", 0, 0.6026, 0.25], ["O", "8f", 0.1587, 0.2894, 0.6604], ["O", "8f", 0.2442, 0.4687, 0.2133]], "relaxed_in": "r²SCAN", "starting_structure": "a calculated one from the Materials Project"}, "values": {"host_band_gap_eV": 5.72, "stable_charges": [1, -1], "transition_levels": [{"charges": "+1/-1", "above_valence_band_eV": 4.04, "below_conduction_band_eV": 1.68}], "formation_energy_with_fermi_level_at_valence_band_top_eV": {"+1": -1.92, "-1": 6.15}, "formation_energy_with_fermi_level_in_mid_gap_eV": 0.94, "growth_for_these_energies": {"favours_the_defect": "most", "chemical_potentials_from_elements_at_0_K_eV": {"H": -0.71}, "in_equilibrium_with": ["H₂ gas at 1000 K and 1 bar"]}}, "ground_state": {"method": "r²SCAN", "program": "our DFT code", "energy_above_hull_meV_per_atom": 0, "magnetic_order_without_4f_moments": "none"}, "notes_on_the_results": {"notes": ["Aligned by the mean electrostatic potential, HSE06's valence-band top lies 0.71 eV below r²SCAN's, and its conduction-band bottom 0.37 eV above r²SCAN's, whose gap is 4.64 eV with the supercell's settings. These values leave out spin–orbit coupling, which narrows the ground state's gap by 0.04 eV. The 4f electrons of Ho are held in the core, so any band edge, level or trapping that they would bring is left out. Unless it is said below, a deep level stays put while those edges move, so its depth changes by that edge's shift.", "The level (+1/−1) takes more than one electron at once (negative U), and there the charge 0 lies 0.54 eV higher with its electron self-trapped (and its self-interaction taken out).", "At a charge of +1, it has 1 O at 1.02 Å. At a charge of −1, it has 1 Ta at 1.80 Å, 2 O at 2.11 to 2.14 Å and 1 Ho at 2.14 Å.", "These further numbers aren't settled. The distortion that traps the electron costs 1.03 eV, so that its light would peak at 3.54 eV.", "With the Fermi level at the valence-band top, the formation energy is 2.65 eV at a charge of 0. By these runs that charge is never stable.", "H₂ is taken as no richer than at 1000 K and 1 bar, and all else is at 0 K. Steam and hydrogen's other gaseous compounds are counted only as solids at 0 K, so in a crystal that hydrogen reduces easily the true formation energy is higher. With the Fermi level less than 1.92 eV above the valence-band top its energy is below zero, so it would form until it had pushed the Fermi level back.", "Another form of this crystal is 3 meV per atom lower, so this one may be unstable to a distortion that this supercell can't hold."]}, "run_times": {"this_property": ["Our DFT code, r²SCAN single point (12 atoms, 75 k-points): 6 s on 4 vCPUs (AMD EPYC 9R45).", "Our DFT code, HSE06 single point with band energies (12 atoms, 45 k-points, bands at 4 k-points): 52 s on 16 vCPUs (Intel Xeon).", "Our DFT code, r²SCAN single point with band energies (12 atoms, 147 k-points, bands at 4 k-points): 11 s on 4 vCPUs (Intel Xeon 6975P-C).", "Our DFT code, r²SCAN DFPT Γ-point phonons, permittivity and Born charges with their ground state (12 atoms, 75 k-points, 144-point k-mesh for the field's response in a reduced basis, 672-point k-mesh for the sum of the electric susceptibility): 11 min on 4 vCPUs (Intel Xeon 6975P-C).", "pydefect, finite-size charge corrections, 16 runs: 1 to 4 s each on 4 vCPUs (AMD EPYC), summing to 41 s.", "Its runs, timed or not, include those on the perfect crystal, and any on an element, but not those behind its hull of competing phases."]}}